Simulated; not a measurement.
{"formula": "BaHfSi3O9", "space_group": "P-6c2", "property": "Seebeck coefficient against doping and temperature", "of": {"carriers": "electrons"}, "method": {"name": "Boltzmann equation at a constant relaxation time, on r²SCAN's bands with spin–orbit coupling", "program": "The DFT code and BoltzTraP2 26.3.1", "known_error": "In our only tests with gaps over 1 eV in r²SCAN, on three oxides and TiCoSb, whose gaps reach 2.2 eV, it fell short of all 14 measured coefficients, typically by a third. Our checks add no k-points between the lines that a note describes, so a value can occasionally be off by several times what they show, above all where many bands cross near an edge, as in a supercell."}, "notes": ["Each mass is that of one parabolic band with as many electrons and the same conductivity or Seebeck coefficient.", "The values without an axis are for grains of all orientations side by side.", "While one sign of carrier conducts, the coefficient depends on how the relaxation time changes with energy, and not on its length. The second set of values has scattering in proportion to the density of states, which in doped crystals missed measurements by more, nearly always falling short, and sometimes had the wrong sign.", "Doping only moves the Fermi level in the static crystal's bands, which is crude at 10²¹ per cm³. Phonon drag and polarons are left out, and whether the crystal can be so doped or so heated isn't calculated.", "The remaining notes are on the crystal's structure and ground state.", "The gap in r²SCAN is typically 20 to 30% too narrow, by our tests."], "caution": "Some of these results are doubtful; see the notes after them.", "structure": {"cell": {"a": 6.772, "c": 10.021}, "sites": [["Ba", "2a", 0, 0, 0], ["Hf", "2c", "1/3", "2/3", 0], ["Si", "6k", 0.4443, 0.0529, 0.25], ["O", "6k", 0.4202, 0.2827, 0.25], ["O", "12l", 0.0869, 0.4081, 0.1165]], "relaxed_in": "r²SCAN", "starting_structure": "a calculated one from the Materials Project"}, "values": {"net_doping_per_cm3": [1e+18, 1e+19, 1e+20, 1e+21], "seebeck_coefficient_microvolt_per_K": {"300 K": [-438, -246, -94, -67], "600 K": [-558, -363, -192, -99], "900 K": [-647, -450, -265, -123]}, "seebeck_coefficient_with_scattering_by_density_of_states_microvolt_per_K": {"300 K": [-384, -193, -42, -13], "600 K": [-476, -279, -100, -43], "900 K": [-547, -350, -165, -76]}, "seebeck_coefficient_by_axis_microvolt_per_K": {"a": {"300 K": [-430, -237, -75, 34], "600 K": [-515, -318, -132, 22], "900 K": [-568, -370, -177, 1]}, "c": {"300 K": [-448, -256, -110, -83], "600 K": [-593, -398, -230, -117], "900 K": [-686, -489, -302, -139]}}, "conductivity_over_relaxation_time_1e18_per_ohm_m_s": {"300 K": [0.042, 0.41, 3.6, 20], "600 K": [0.034, 0.33, 3.0, 19], "900 K": [0.026, 0.26, 2.5, 18]}, "conductivity_over_relaxation_time_by_axis_1e18_per_ohm_m_s": {"a": {"300 K": [0.033, 0.32, 2.6, 4.1], "600 K": [0.022, 0.22, 1.7, 3.7], "900 K": [0.013, 0.13, 1.1, 3.2]}, "c": {"300 K": [0.06, 0.59, 5.8, 51], "600 K": [0.057, 0.56, 5.5, 50], "900 K": [0.053, 0.53, 5.2, 49]}}, "fermi_level_above_the_conduction_band_bottom_eV": {"300 K": [-0.07, 0.0, 0.1, 0.28], "600 K": [-0.2, -0.08, 0.06, 0.26], "900 K": [-0.37, -0.19, 0.0, 0.24]}, "conductivity_mass_in_electron_masses": {"300 K": [0.67, 0.68, 0.77, 1.4], "600 K": [0.83, 0.84, 0.94, 1.5], "900 K": [1.1, 1.1, 1.1, 1.5]}, "seebeck_mass_in_electron_masses": {"300 K": [0.65, 0.66, 0.72, 2.3], "600 K": [0.83, 0.84, 0.97, 1.8], "900 K": [1.1, 1.1, 1.2, 1.5]}, "highest_power_factor_over_relaxation_time_1e10_W_per_m_K2_s": {"300 K": 8.7, "600 K": 19, "900 K": 28}, "doping_at_that_power_factor_per_cm3": {"300 K": 1e+21, "600 K": 9e+20, "900 K": 8e+20}, "seebeck_coefficient_at_that_power_factor_microvolt_per_K": {"300 K": -67, "600 K": -106, "900 K": -139}, "with_a_coefficient_of_at_least_100_microvolt_per_K": {"highest_power_factor_over_relaxation_time_1e10_W_per_m_K2_s": {"300 K": 3.3}, "doping_at_that_power_factor_per_cm3": {"300 K": 5e+19}, "seebeck_coefficient_at_that_power_factor_microvolt_per_K": {"300 K": -132}}, "gap_of_these_bands_eV": 5.34}, "ground_state": {"method": "r²SCAN", "program": "dft", "energy_above_hull_meV_per_atom": 0, "magnetic_order": "none"}, "notes_on_the_results": {"notes": ["The bands have a gap of 5.34 eV, against a gap of 5.34 eV without spin–orbit coupling.", "Within 0.3 eV of their bottom, the conduction bands have minima at Γ (one valley).", "The sums count the calculated bands' states within 1.2 eV of the band edges, with BoltzTraP2's limit on the Fermi function's argument (fd._FD_XMAX) set to 60. For the second set, our script finds the mean squared velocity at each energy in bins of 0.005 meV, on up to eight randomly shifted k-meshes.", "BoltzTraP2 interpolated the bands from 180 k-points that symmetry leaves distinct, and misses further points near the edges by about 1 meV. The crystal's lattice planes lie up to 10.0 Å apart, so each k-point near a band edge was put on a line of 16 across the zone, at right angles to those planes. As a check, the sums were repeated with lines of half as many, and with a Fourier series that is smoother from one line to the next, each time with other random shifts. That changes the given tables of Seebeck coefficients and conductivities by 5% or less, with a coefficient's size taken as at least 86 μV/K and at most 500.", "The highest power factor is sought among the dopings of 10¹⁷ to 10²¹ per cm³ that give the coefficient the carriers' own sign, and leave the Fermi level within 0.5 eV of the gap. At 300 K it is still rising at one of those limits. At 300 K its coefficient is under 100 μV/K in size, so the carriers' own conduction of heat would leave a poor thermoelectric."]}, "run_times": {"this_property": ["r²SCAN+SOC single point with band energies, 3 runs (28 atoms, 48 k-points): from 19 s (bands at 3 k-points) to 2.2 min (bands at 96 k-points) on 16 vCPUs (AMD EPYC), summing to 3.1 min.", "r²SCAN+SOC single point with band energies (28 atoms, 48 k-points, bands at 102 k-points): 4.6 min on 16 vCPUs (Intel Xeon).", "BoltzTraP2, band interpolation and Boltzmann transport, 3 runs (28 atoms, 32 bands): from 63 s (180 irreducible k-points) to 68 s (108 irreducible k-points) on 4 vCPUs (Intel Xeon), summing to 3.3 min.", "BoltzTraP2, band interpolation and search for valleys (28 atoms, 32 bands, 84 irreducible k-points): 3 s on 4 vCPUs (AMD EPYC).", "Together these used 2.3 vCPU-hours."]}}